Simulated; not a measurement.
{"formula": "LuCu4Al8", "space_group": "I4/mmm", "property": "optical response and colour of a metal", "method": {"name": "r²SCAN", "program": "dft", "known_error": "In our tests on 21 metals, its reflectance near 633 nm missed the measured one by 4 percentage points in the median, but by 19 to 28 in copper, TiN and AuAl₂, and in an earlier test by 38 in VN."}, "notes": ["The spectrum is that of independent particles, without local fields or spin–orbit coupling. The free electrons' damping isn't calculated, but taken as 0.1 eV. The transitions between bands are smeared by 0.1 eV, and their lifetimes, which would smooth peaks and dips, are left out.", "A reflectance is a flat surface's at normal incidence, and the colour is that of its mirror reflection in daylight. They and ε are means over polarisations. The film is free-standing and has that mean ε, and the sunlight is AM1.5G. The sphere is far smaller than the wavelength, and a value for a range is a mean over photon energy. The dip is the lowest clear local minimum from 390 to 750 nm, and its place is only rough.", "r²SCAN puts the filled d bands of Cu too high, so any transitions from them begin too low, in a true metal by some tenths of an eV.", "The lowest plasmon is taken as the first energy at which ε₁ rises through zero with an ε₂ under 2, or under 5 if that zero is sharp. The strongest peak of energy loss can lie far higher. Over 8 eV ε₁ often grazes zero, so the plasmon can be many eV wide, and another zero could have counted. Its energy hasn't been tested against measurement."], "structure": {"cell": {"a": 8.71, "c": 5.062}, "sites": [["Lu", "2a", 0, 0, 0], ["Cu", "8f", 0.25, 0.25, 0.25], ["Al", "8i", 0.3475, 0, 0], ["Al", "8j", 0.2824, 0.5, 0]], "relaxed_in": "r²SCAN", "starting_structure": "a calculated one from the Materials Project"}, "values": {"unscreened_plasma_energy_of_free_electrons_eV": 4.49, "least_unscreened_plasma_energy_over_polarisations_eV": 4.42, "polarisation_of_plasmon_and_onset": "none, as they are those of the mean ε", "lowest_plasmon_eV": 16.57, "interband_onset_eV": null, "reflectance_percent": {"450 nm": 67, "550 nm": 66, "633 nm": 65, "650 nm": 65}, "permittivity_at_633_nm": {"ε1": -5.6, "ε2": 34}, "dip_in_reflectance": {"wavelength_nm": 660, "reflectance_percent": 65}, "interband_ε2": {"0.5 eV": 81, "0.75 eV": 78, "1 eV": 59, "1.25 eV": 52, "1.5 eV": 42, "2 eV": 34, "3 eV": 21, "5 eV": 6.3}, "plasmonic_quality_−ε1/ε2_at_633_nm": 0.16, "colour_CIELAB": {"L*": 85, "a*": 0, "b*": -1, "C*": 1}, "sunlight_absorbed_by_an_opaque_piece_percent": 32, "daylight_through_a_10_nm_film_percent": 12, "width_of_hyperbolic_range_eV": 0.0, "absorption_of_a_small_sphere_in_water_um2_per_um3": {"400 to 700 nm": 8.8, "700 to 1350 nm": 3.1}, "mean_interband_ε2_from_800_to_2500_nm": 62}, "ground_state": {"method": "r²SCAN", "program": "dft", "energy_above_hull_meV_per_atom": 3, "magnetic_order": "none"}, "notes_on_the_results": {"notes": ["The free electrons' plasma energy is 4.49 eV (4.4 across c and 4.6 along c). With the transitions between bands, the lowest plasmon lies at 16.57 eV, where the mean ε₁ rises through zero and ε₂, with the free electrons' part, is 0.38.", "The mean ε₂ of the transitions between bands is already over 1 at 0.3 eV, the lowest energy that is looked at, so no onset is given. A clear window, in which it stays under 1 just above the plasmon, is looked for only where the plasmon lies under 5 eV.", "At 633 nm, depending on the polarisation, it reflects 63% across c and 69% along c, a contrast of 6 points.", "The absorption of a small sphere of it in water has no strong, clear peak between 0.5 and 5 eV, but rises to 72 μm² per μm³ by 5 eV. The sphere's plasmon needs ε₁ near −3.5 and a small ε₂.", "From 0.59 eV to 0.64 eV, ε₁ is negative for one polarisation and positive for another. But to count as hyperbolic it has to be larger in size than ε₂ in both, and no such range is 0.05 eV wide. Within that stretch it comes nearest at 0.60 eV, where ε is −12 + 87i across c and 1.1 + 96i along c."]}, "run_times": {"this_property": ["r²SCAN single point with independent-particle optics (13 atoms, 320 k-points, 64 empty bands): 20 min on 4 vCPUs (AMD EPYC)."]}}